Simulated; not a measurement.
{"formula": "Sr3Zn4Ge4", "space_group": "Immm", "property": "surface energy and work function", "of": {"face": "(1 0 0)", "termination": "Sr3Zn4Ge4, with Sr3Zn4Ge4 at 2.16 Å beneath it as cut"}, "method": {"name": "r²SCAN on a slab", "program": "dft", "known_error": "In our r²SCAN tests, work functions were 0.2 eV too low on average and up to 0.7 (37 faces of 16 crystals), and five elements' mean surface energies within 21% of measurement; compounds' are untested."}, "notes": ["The surface stress is rough: in our test on one face of a metal, it went from 0.8 to 1.9 N/m with the mesh and the thickness.", "The cut breaks 14.0 Sr–Ge (3.31 to 3.36 Å), 10.5 Sr–Zn (3.35 to 3.40 Å) and 7.0 Zn–Ge (2.45 to 2.58 Å) bonds per nm², besides 3.5 Zn–Zn (3.12 Å) contacts, for the two new faces together.", "The slab is bare and stoichiometric. A learned potential (PET-OMat) chose its cut and starting positions, from which r²SCAN relaxed it. A reconstruction may have been missed, and no other thickness was tried."], "values": {"surface_energy_J_per_m2": 0.99, "work_function_eV": 3.54, "tensile_surface_stress_averaged_over_directions_N_per_m": 0.9, "outer_atoms_move_out_from_slab_middle_A": {"Sr": {"least": -0.07, "greatest": 0.04}, "Zn": 0.01, "Ge": {"least": -0.01, "greatest": 0.13}}}, "structure": {"cell": {"a": 4.319, "b": 4.499, "c": 25.321}, "sites": [["Sr", "2a", 0, 0, 0], ["Sr", "4j", 0.5, 0, 0.1497], ["Zn", "4i", 0, 0, 0.2506], ["Zn", "4j", 0.5, 0, 0.4042], ["Ge", "4i", 0, 0, 0.4501], ["Ge", "4j", 0.5, 0, 0.306]], "relaxed_in": "r²SCAN", "starting_structure": "a calculated one from the Alexandria database", "slab": {"atoms": 55, "thickness_A": 10.8, "surface_cell": {"a": 4.5, "b": 25.32, "gamma": 90.0}}}, "ground_state": {"method": "r²SCAN", "program": "dft", "energy_above_hull_meV_per_atom": 6, "magnetic_order": "none"}, "run_times": {"this_property": ["The learned potential PET-OMat, first guess at the structure, which DFT may not use (11 atoms): 7 s on 4 vCPUs (AMD EPYC).", "The learned potential PET-OMat, screening and relaxations of candidate slabs, 3 runs (at most 112 atoms): from 40 s (1 face) to 4.9 min (14 faces) on 16 vCPUs, summing to 6.3 min.", "r²SCAN relaxation in a fixed cell, 3 runs (18 k-points, cell with vacuum): from 68 s (55 atoms, 6 steps) to 92 s (44 atoms, 6 steps) on 16 vCPUs, summing to 4.0 min.", "r²SCAN single point, 6 runs: from 47 s (11 atoms, 864 k-points) to 76 s (11 atoms, 1,209 k-points) on 16 vCPUs, summing to 6.2 min.", "Together these used 4.4 vCPU-hours.", "These runs were for 3 cuts of its faces together."]}}